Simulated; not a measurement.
{"formula": "NaTl3Pu2Se6", "space_group": "C2/m", "property": "altermagnetism and spin splitting", "method": {"name": "r²SCAN+rVV10", "program": "dft", "known_error": "Its classing of a given order agreed with a second analysis for all 137 antiferromagnets in our tests, so it is as sure as the calculated order and structure."}, "notes": ["These values belong to the calculated collinear order, which may well not be the real one, and another order would have others.", "The values leave out spin–orbit coupling.", "The remaining notes are on the crystal's structure and ground state.", "A partly filled 5f shell has several states in r²SCAN, and a calculation can end in one that is up to 0.1 eV per atom above the lowest, with another gap and another ranking of the magnetic orders.", "The moments on plutonium are the spins alone, without the orbital moment, which opposes the spin and is usually as large or larger. The real moments on plutonium, and their order, may be quite different, or they may vanish. With five 5f electrons plutonium's real moment is about 1 μB at most, and with six it is zero, so a larger spin here doesn't mean a larger real moment.", "r²SCAN puts the filled 5f levels of plutonium too high and the empty ones too low, so the real gap may be much wider than r²SCAN's.", "r²SCAN+rVV10 can choose the wrong magnetic order, or give one to a crystal that really has none."], "caution": "The crystal's structure or ground state is in some doubt; see the notes after the results.", "values": {"is_altermagnet": false, "largest_spin_moment_within_a_sphere_μB": 4.24}, "structure": {"cell": {"a": 7.29, "b": 12.547, "c": 7.914, "beta": 107.41}, "sites": [["Na", "2a", 0, 0, 0], ["Tl", "2d", 0, 0.5, 0.5], ["Tl", "4h", 0, 0.1579, 0.5], ["Pu", "4g", 0, 0.3318, 0], ["Se", "4i", 0.2873, 0, 0.7995], ["Se", "8j", 0.2494, 0.1783, 0.2138]], "relaxed_in": "r²SCAN+rVV10", "starting_structure": "a calculated one from the Alexandria database"}, "ground_state": {"method": "r²SCAN+rVV10", "program": "dft", "energy_above_hull_meV_per_atom": 7, "magnetic_order": "antiferromagnetic"}, "notes_on_the_results": {"notes": ["In the calculated order, spins are opposed in half of the Pu–Pu pairs at 4.18 Å and in none at 4.22 Å. The real crystal's pattern can be another.", "It isn't an altermagnet, since a translation takes one spin's atoms to the other's, which makes the two spins' bands the same at every k-point. None of the orders that were searched is one.", "The remaining notes are on the crystal's structure and ground state.", "In its magnetic order, a distortion strains the crystal by up to 1.0% and shifts atoms by up to 0.01 Å, which is averaged out in the structure that is given.", "The ground state's band edges weren't searched for again with spin–orbit coupling, so its gap with that may be too wide."]}}